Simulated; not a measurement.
{"formula": "Ca2SeS", "space_group": "R-3m", "property": "effective masses", "method": {"name": "r²SCAN without spin–orbit coupling or phonons, as the bare bands' conductivity masses, averaged over each edge's carriers at 300 K", "program": "The DFT code and BoltzTraP2 26.3.1", "known_error": "In our tests against HSE06 with spin–orbit coupling, r²SCAN's mean masses were 8% off for the electrons of 12 semiconductors and 13% off for the holes of nine, which were mostly too light."}, "notes": ["A carrier's mass is the harmonic mean over directions.", "The distance to the next band is the least at one k-point, among the states within 0.1 eV of the edge.", "Spin–orbit coupling splits a degenerate valence top, and can make the holes' density-of-states mass lighter.", "Coordinates of k are in the reciprocal axes of the conventional cell.", "The remaining notes are on the crystal's structure and ground state.", "The gap in r²SCAN is typically 20 to 30% too narrow, by our tests."], "values": {"electron_mass_mₑ": 0.42, "electron_density_of_states_mass_mₑ": 1.1, "effective_density_of_conduction_states_at_300_K_per_cm3": 2.7e+19, "conduction_bottom_at": "zone-boundary point k = (0, 0.5, 1)", "distance_to_the_next_conduction_band_eV": 2.54, "hole_mass_mₑ": 0.78, "hole_masses_by_direction_mₑ": {"in the ab plane": 0.69, "along c": 1.0}, "hole_density_of_states_mass_mₑ": 1.2, "effective_density_of_valence_states_at_300_K_per_cm3": 3.4e+19, "valence_top_at": "Γ", "distance_to_the_next_valence_band_eV": 0.0}, "structure": {"cell": {"a": 4.11, "c": 20.158}, "sites": [["Ca", "6c", 0, 0, 0.2471], ["Se", "3a", 0, 0, 0], ["S", "3b", 0, 0, 0.5]], "relaxed_in": "r²SCAN", "starting_structure": "a calculated one from the Alexandria database"}, "ground_state": {"method": "r²SCAN", "program": "dft", "energy_above_hull_meV_per_atom": 7, "magnetic_order": "none"}, "notes_on_the_results": {"notes": ["Two bands meet at the valence top."]}, "run_times": {"this_property": ["r²SCAN single point with band energies, 6 runs (4 atoms, 108 k-points): from 7 s (bands at 58 k-points) to 15 s (bands at 198 k-points) on 4 vCPUs (AMD EPYC), summing to 61 s.", "BoltzTraP2, band interpolation and Boltzmann transport (4 atoms, 4 bands, 720 irreducible k-points): 44 s on 4 vCPUs (AMD EPYC).", "Together these used 7.0 vCPU-minutes."]}}